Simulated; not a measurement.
{"formula": "NiSbO2Cl", "space_group": "P2_1/m", "property": "band gap", "method": {"name": "HSE06, without phonons or spin–orbit coupling, but for the values that name the coupling", "program": "dft", "known_error": "In our tests on 44 magnetic insulators of 3d metals, HSE06 missed the measured gap, mostly an edge of absorption, by 0.7 eV on average, and was usually too wide."}, "notes": ["Whether the gap is direct is judged in the zone of the magnetic cell, which is twice as large as the crystal's primitive cell and folds its bands.", "Excitations within a partly filled d shell can absorb light far below this gap.", "That is with the moments along c, and is only an estimate, since a magnet's band edges may be other states in the two methods.", "The remaining notes are on the crystal's structure and ground state.", "r²SCAN+U+rVV10 can choose the wrong magnetic order, or give one to a crystal that really has none."], "values": {"band_gap_eV": 3.24, "gap_type": "indirect", "least_direct_gap_eV": 3.34, "band_gap_with_spin_orbit_eV": 3.23, "sizes_of_the_largest_moments_within_atomic_spheres_μB": {"Ni": 1.69}}, "structure": {"cell": {"a": 5.42, "b": 4.043, "c": 7.142, "beta": 86.09}, "sites": [["Ni", "2e", 0.073, 0.25, 0.1289], ["Sb", "2e", 0.2193, 0.25, 0.6036], ["O", "2e", 0.0144, 0.25, 0.8505], ["O", "2e", 0.9421, 0.25, 0.4062], ["Cl", "2e", 0.4871, 0.25, 0.1779]], "relaxed_in": "r²SCAN+U+rVV10 (U = 2.4 eV on Ni)", "starting_structure": "a calculated one from the Alexandria database"}, "ground_state": {"method": "r²SCAN+U+rVV10", "program": "dft", "energy_above_hull_meV_per_atom": 77, "band_gap_eV": 2.35, "band_gap_with_spin_orbit_eV": 2.34, "magnetic_order": "antiferromagnetic"}, "notes_on_the_results": {"notes": ["The gap with spin–orbit coupling is HSE06's, less the 0.01 eV that the coupling takes from the gap in r²SCAN+U+rVV10 on this structure."]}, "run_times": {"this_property": ["HSE06 single point with band energies (20 atoms, 3×3×3 k-mesh, bands at 9 k-points, spin-polarised): 55 s on 16 vCPUs (AMD EPYC)."]}}